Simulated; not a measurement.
{"formula": "La3CuAg2", "space_group": "P4/mmm", "property": "Bader charges", "method": {"name": "r²SCAN, with Bader's analysis of the density", "program": "our DFT code", "known_error": "In our tests on over 100 crystals, our DFT code's and VASP's mean charges of an element differed by 0.01 e in the median, and by about 0.3 e at most, in perchlorates, where our DFT code's match a calculation with all the electrons."}, "notes": ["Sites are numbered by element in the order of the structure's list, and are given only where an element's atoms differ by 0.05 e or more.", "A Bader charge is not an oxidation state: in a salt it's usually smaller, and in an alloy it also counts how the atoms share the space.", "Our own script averages the atoms' charges, and gives any maximum of the density on a bond between two like atoms of a non-metal or metalloid to those atoms.", "Electrons between the atoms, as in an electride, count as an atom's unless the density has a maximum there."], "structure": {"cell": {"a": 3.748, "c": 11.341}, "sites": [["La", "1a", 0, 0, 0], ["La", "2g", 0, 0, 0.3464], ["Cu", "1d", 0.5, 0.5, 0.5], ["Ag", "2h", 0.5, 0.5, 0.1722]], "relaxed_in": "r²SCAN", "starting_structure": "a calculated one from the Alexandria database"}, "values": {"mean_charges_e": {"La": 1.28, "Cu": -1.29, "Ag": -1.27}, "charges_of_unlike_sites_e": {"La1": 1.31, "La2": 1.26}, "mean_basin_volumes_Å3": {"La": 24.7, "Cu": 25.3, "Ag": 30.0}}, "ground_state": {"method": "r²SCAN", "program": "our DFT code", "energy_above_hull_meV_per_atom": 24, "magnetic_order": "none"}, "run_times": {"this_property": ["Our DFT code, r²SCAN single point with Bader charges (6 atoms, 588 k-points): 18 s on 4 vCPUs (AMD EPYC)."]}}